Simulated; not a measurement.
{"formula": "NiCoAsO6", "space_group": "P-31c", "property": "electric field gradients and quadrupole couplings", "method": {"name": "r²SCAN+U (U = 2.4 eV on Ni and 2.3 eV on Co)", "program": "our DFT code", "known_error": "In our tests on 74 crystals, none a known magnet or with a U, 83 quadrupole couplings lay typically 10% from the measured ones, but small ones can be far off, and in four salts with nearly degenerate d orbitals Fe's Mössbauer splittings were mostly 1.6 to 3 times too large."}, "notes": ["The gradients are for atoms at rest. Vzz is the tensor's principal value of largest size. A coupling is the size of eQVzz/h, for the isotope's tabulated quadrupole moment Q (Stone, IAEA, INDC(NDS)-0833, 2021).", "The gradient at Ni is less sure than the known error says. In our repeats of gradients over 0.3 × 10²¹ V/m² that passed our other checks, our DFT code's and VASP's sizes differed by over a quarter at 17 of 48 sites of Ni and 12 of 44 of Ir, against 4% of all others.", "The gradients are those of the magnetic state, whose order, uneven filling of the orbitals or slight distortion can give a site a gradient or an asymmetry that the structure's symmetry forbids. Where it makes a site's atoms differ, the largest is given. An NQR line leaves out the hyperfine field of that order, which would split it.", "The remaining notes are on the crystal's structure and ground state.", "r²SCAN+U can choose the wrong magnetic order, or give one to a crystal that really has none."], "caution": "Some of these results are doubtful; see the notes after them.", "values": {"sites": {"Ni": {"Vzz_1e21_V_per_m2": 0.3, "asymmetry": 0.0, "isotope": "61Ni", "quadrupole_coupling_size_MHz": 1.19, "highest_NQR_line_MHz": 0.596}, "Co": {"Vzz_1e21_V_per_m2": 10.7, "asymmetry": 0.0, "isotope": "59Co", "quadrupole_coupling_size_MHz": 108, "highest_NQR_line_MHz": 23.2}, "As": {"Vzz_1e21_V_per_m2": 2.66, "asymmetry": 0.0, "Vzz_axis": "along c", "isotope": "75As", "quadrupole_coupling_size_MHz": 20.0, "highest_NQR_line_MHz": 9.99}, "O": {"Vzz_1e21_V_per_m2": -8.65, "asymmetry": 0.42, "isotope": "17O", "quadrupole_coupling_size_MHz": 5.35, "highest_NQR_line_MHz": 1.55}}}, "structure": {"cell": {"a": 4.79, "c": 8.529}, "sites": [["Ni", "2b", 0, 0, 0], ["Co", "2c", "1/3", "2/3", 0.25], ["As", "2d", "2/3", "1/3", 0.25], ["O", "12i", 0.0041, 0.3549, 0.6348]], "relaxed_in": "r²SCAN+U (U = 2.4 eV on Ni and 2.3 eV on Co)", "starting_structure": "a calculated one from the Alexandria database"}, "ground_state": {"method": "r²SCAN+U", "program": "our DFT code", "energy_above_hull_meV_per_atom": 129, "magnetic_order": "ferromagnetic"}, "notes_on_the_results": {"notes": ["By Löwdin's projections, As's p orbital along the axis of Vzz holds 0.65 electrons, and the two across it 0.67 each on average. These counts move charge from anions to cations, so they compare only between sites with like neighbours, and to about 0.03 electron. In our tests an imbalance of under 0.2 electron followed the gradient poorly.", "At Ni, Co and O, a coarser mesh of k-points may change the gradient by up to a quarter, or by 0.04 × 10²¹ V/m² where it is small.", "The remaining notes are on the crystal's structure and ground state.", "The Ni and Co ions lie on a symmetry axis and, by a rough count from the net moment, may have their d level partly filled, and no run started from a Jahn–Teller distortion that alternates from ion to ion. So r²SCAN+U could have missed a gap that needs such a distortion, or an order of the orbitals or charges.", "The electrons with a U may settle in several states, and this is the lowest that a search found in this cell.", "The crystal comes out as a metal with its U, which suits insulators: a U favours moments, and an order of charges or orbitals that would open a gap can be missed."]}, "run_times": {"this_property": ["Our DFT code, r²SCAN+U single point with electric field gradients, 2 runs (18 atoms, spin-polarised): 42 s (600 k-points) and 43 s (1,296 k-points) on 16 vCPUs (AMD EPYC).", "Our DFT code, r²SCAN+U single point (18 atoms, 768 k-points, spin-polarised): 51 s on 16 vCPUs (AMD EPYC).", "Together these used 36 vCPU-minutes."]}}